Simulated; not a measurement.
{"formula": "Tl2ReF7", "space_group": "C2/c", "property": "electric field gradients and quadrupole couplings", "method": {"name": "r²SCAN", "program": "dft", "known_error": "In our tests on 74 crystals, none a known magnet or with a U, 83 quadrupole couplings lay typically 10% from the measured ones, but small ones can be far off, and in four salts with nearly degenerate d orbitals Fe's Mössbauer splittings were mostly 1.6 to 3 times too large."}, "notes": ["The gradients are for atoms at rest. Vzz is the tensor's principal value of largest size. A coupling is the size of eQVzz/h, for the isotope's tabulated quadrupole moment Q (Stone, IAEA, INDC(NDS)-0833, 2021). A site's number counts its element's sites in the structure's order. The gradients are calculated with harder PAW data than usual, which can change the gradients at elements other than Re by about a tenth.", "Spin–orbit coupling is left out, which can move the gradients at and beside Tl and Re. In our tests it moved some heavy elements' by next to nothing, and Bi's in Bi₂Se₃ by over half.", "The gradients are those of the magnetic state, whose order, uneven filling of the orbitals or slight distortion can give a site a gradient or an asymmetry that the structure's symmetry forbids. Where it makes a site's atoms differ, the largest is given. An NQR line leaves out the hyperfine field of that order, which would split it.", "The remaining notes are on the crystal's structure and ground state.", "With spin–orbit coupling a gap in r²SCAN is usually too narrow, so it needn't be nearer the real one than the gap without.", "The magnetic orders were compared without spin–orbit coupling, which is strong on Re, and can change which is lowest.", "r²SCAN can choose the wrong magnetic order, or give one to a crystal that really has none."], "caution": "The crystal's structure or ground state is in some doubt; see the notes after the results.", "values": {"sites": {"Tl": {"Vzz_1e21_V_per_m2": 5.55, "asymmetry": 0.77}, "Re": {"Vzz_1e21_V_per_m2": -23.5, "asymmetry": 0.39, "Vzz_axis": "towards a neighbouring F", "isotope": "187Re", "quadrupole_coupling_size_MHz": 1103, "highest_NQR_line_MHz": 322}, "F1": {"Vzz_1e21_V_per_m2": 14.0, "asymmetry": 0.42}, "F2": {"Vzz_1e21_V_per_m2": 14.5, "asymmetry": 0.26}, "F3": {"Vzz_1e21_V_per_m2": 11.6, "asymmetry": 0.1}, "F4": {"Vzz_1e21_V_per_m2": 15.0, "asymmetry": 0.25}}}, "structure": {"cell": {"a": 14.302, "b": 6.365, "c": 10.134, "beta": 134.69}, "sites": [["Tl", "8f", 0.1613, 0.1939, 0.2428], ["Re", "4e", 0, 0.711, 0.25], ["F", "4e", 0, 0.4048, 0.25], ["F", "8f", 0.079, 0.0386, 0.9097], ["F", "8f", 0.0882, 0.3006, 0.6669], ["F", "8f", 0.1628, 0.378, 0.9931]], "relaxed_in": "r²SCAN", "starting_structure": "a calculated one from the Alexandria database"}, "ground_state": {"method": "r²SCAN", "program": "dft", "energy_above_hull_meV_per_atom": 3, "magnetic_order": "ferromagnetic", "kind_of_order_is_decided_in_this_method": false}, "notes_on_the_results": {"notes": ["By Löwdin's projections, Re's d orbitals hold 4.42 electrons, and dxy + dx²−y² − (dxz + dyz)/2 − dz² is −0.50, with z along the axis of Vzz. These counts move charge from anions to cations, so they compare only between sites with like neighbours, and to about 0.03 electron. A positive imbalance makes Vzz more positive, but uneven p orbitals, which aren't counted, often outweigh it.", "The remaining notes are on the crystal's structure and ground state.", "The magnetic order is undecided, since the lowest states are too close to rank with confidence.", "The gap depends on the order: in r²SCAN and on the same k-points, another state, with opposed spins and no net moment, has a gap that is 0.08 eV wider.", "Without a U, the gap in r²SCAN of a compound with moments on an open d shell can be several times too narrow."]}, "run_times": {"this_property": ["r²SCAN single point with electric field gradients (20 atoms, 144 k-points, spin-polarised, 800 eV cutoff): 2.1 min on 16 vCPUs (Intel Xeon).", "r²SCAN single point (20 atoms, 144 k-points, spin-polarised): 67 s on 16 vCPUs (Intel Xeon).", "Together these used 52 vCPU-minutes."]}}